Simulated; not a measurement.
{"formula": "La3MoO6", "space_group": "R-3", "property": "band gap", "method": {"name": "HSE06, without phonons or spin–orbit coupling", "program": "dft", "known_error": "In our one test on a magnet of a 4d or 5d metal HSE06's gap was about 2 eV wider than the measured one, and in 44 magnetic insulators of 3d metals it missed by 0.7 eV on average."}, "notes": ["Whether the gap is direct is judged in the zone of the magnetic cell, which is twice as large as the crystal's primitive cell and folds its bands.", "Excitations within a partly filled d shell can absorb light far below this gap.", "An atomic sphere holds only a third to three quarters of a 4d or 5d ion's spin.", "The remaining notes are on the crystal's structure and ground state.", "The gap in r²SCAN+U may be too narrow, but a U on Mo or W can also open a gap in a crystal that is really a metal.", "r²SCAN+U can choose the wrong magnetic order, or give one to a crystal that really has none."], "caution": "Some of these results are doubtful; see the notes after them.", "structure": {"cell": {"a": 10.097, "c": 11.227}, "sites": [["La", "18f", 0.0416, 0.2667, 0.2002], ["Mo", "3a", 0, 0, 0], ["Mo", "3b", 0, 0, 0.5], ["O", "18f", 0.0279, 0.185, 0.888], ["O", "18f", 0.0324, 0.2049, 0.4051]], "relaxed_in": "r²SCAN+U (U = 2.7 eV on Mo)", "starting_structure": "a calculated one from the Alexandria database"}, "values": {"band_gap_eV": 2.86, "gap_type": "direct", "least_direct_gap_eV": 2.86, "sizes_of_the_largest_moments_within_atomic_spheres_μB": {"Mo": 1.83}}, "ground_state": {"method": "r²SCAN+U", "program": "dft", "energy_above_hull_meV_per_atom": 45, "band_gap_eV": 2.95, "magnetic_order": "antiferromagnetic", "kind_of_order_is_decided_in_this_method": false}, "notes_on_the_results": {"notes": ["HSE06 can hold up moments and open a false gap in a compound of a 4d or 5d metal that is really a metal, as many ruthenates and molybdates are.", "The remaining notes are on the crystal's structure and ground state.", "The magnetic order is undecided, since the lowest states are too close to rank with confidence."]}, "run_times": {"this_property": ["HSE06 single point with band energies (40 atoms, 12 k-points, bands at 4 k-points, spin-polarised): 9.8 min on 32 vCPUs (AMD EPYC).", "PBEsol+U single point (40 atoms, 6 k-points, spin-polarised): 48 s on 4 vCPUs (AMD EPYC).", "HSE06 single point (40 atoms, 12 k-points, spin-polarised): 8.1 min on 32 vCPUs (AMD EPYC).", "Together these used 9.6 vCPU-hours."]}}